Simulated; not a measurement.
{"formula": "BiTeSe", "space_group": "C2/m", "property": "electric field gradients and quadrupole couplings", "method": {"name": "r²SCAN+rVV10", "program": "dft", "known_error": "In our tests on 74 crystals, 83 quadrupole couplings of various elements lay typically 10% from the measured ones, and within 25% four times in five, though small ones can be far off."}, "notes": ["The gradients are for atoms at rest. Vzz is the tensor's principal value of largest size. A coupling is the size of eQVzz/h, for the isotope's tabulated quadrupole moment Q (Stone, IAEA, INDC(NDS)-0833, 2021, and for Bi arXiv:2503.19488). The gradients are calculated with harder PAW data than usual, which can change the gradients at elements other than Bi by about a tenth.", "Spin–orbit coupling is left out, which can move the gradients at and beside Bi and Te. In our tests it moved some heavy elements' by next to nothing, and Bi's in Bi₂Se₃ by over half.", "The remaining notes are on the crystal's structure and ground state.", "The ground state's two gaps alone don't show whether spin–orbit coupling has inverted the bands.", "Without spin–orbit coupling, the gap in r²SCAN+rVV10 of a compound of Pb, Bi or Po can be far wider than the real one, as it is in PbTe and Bi₂Te₃.", "With spin–orbit coupling a gap in r²SCAN+rVV10 is usually too narrow, unless the bands are inverted, so it needn't be nearer the real one than the gap without."], "structure": {"cell": {"a": 11.314, "b": 4.32, "c": 9.125, "beta": 123.33}, "sites": [["Bi", "4i", 0.2113, 0, 0.1636], ["Te", "4i", 0.1356, 0, 0.5383], ["Se", "4i", 0.4224, 0, 0.111]], "relaxed_in": "r²SCAN+rVV10", "starting_structure": "a calculated one from the Alexandria database"}, "values": {"sites": {"Bi": {"Vzz_1e21_V_per_m2": -23.3, "asymmetry": 0.08, "Vzz_axis": "along a (towards a neighbouring Se)", "isotope": "209Bi", "quadrupole_coupling_size_MHz": 238, "highest_NQR_line_MHz": 39.6}, "Te": {"Vzz_1e21_V_per_m2": 58.3, "asymmetry": 0.01}, "Se": {"Vzz_1e21_V_per_m2": 20.1, "asymmetry": 0.12}}}, "ground_state": {"method": "r²SCAN+rVV10", "program": "dft", "energy_above_hull_meV_per_atom": 43, "magnetic_order": "none"}, "notes_on_the_results": {"notes": ["By Löwdin's projections, Bi's p orbital along the axis of Vzz holds 0.83 electrons, and the two across it 0.82 each on average. These counts move charge from anions to cations, so they compare only between sites with like neighbours, and to about 0.03 electron. In our tests an imbalance of under 0.2 electron followed the gradient poorly."]}, "run_times": {"this_property": ["r²SCAN+rVV10 single point with electric field gradients (6 atoms, 240 k-points, 800 eV cutoff): 49 s on 4 vCPUs (AMD EPYC).", "r²SCAN+rVV10 single point (6 atoms, 240 k-points): 26 s on 4 vCPUs (AMD EPYC).", "Together these used 5.0 vCPU-minutes."]}}